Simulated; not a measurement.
{"series": "H beside an impurity on one O site of amorphous In₃GaZn₂O₈ (at O114) in a stack of amorphous HfO₂ on amorphous In₃GaZn₂O₈, by the impurity", "what_changes": "the impurity", "about": "These values are gathered from the members' own records, and the series may have further members that aren't given here. A pair of members is compared in the methods that have both. The methods disagree on it if two put it in opposite orders, each by more than any stated margin, and it's otherwise too close to tell if one is within that margin. Signs are counted likewise. A percentage is null where the mean size is within the margin. Agreement between methods doesn't show that they're right.", "quantities": [{"quantity": "the binding energy against the free atoms or radicals, in eV, with the Fermi level at mid-gap in amorphous In₃GaZn₂O₈"}, {"quantity": "the energy that passivation takes up, in eV, with atoms exchanged with their elements and the Fermi level at mid-gap in amorphous In₃GaZn₂O₈"}, {"quantity": "the level +5/+4 with the passivant, in eV over the valence edge of amorphous In₃GaZn₂O₈", "methods_and_checks": ["Plane-wave PAW DFT, with waves that fade out about a cutoff of 510 eV and end at 561, the one k-point (¼, ¼, ¼) and 0.01 eV of Gaussian smearing. The meta-GGA r²SCAN and the screened hybrid HSE06 each relaxed all the atoms, at a fixed lattice. The learned potential PET-MAD proposed the forms. Each defect is in its lowest held charge, and a group such as OH is whole unless a note says otherwise. A layer's band edges are calculated apart, in the same functional on a k-mesh, and lined up by the potential at its inner atoms. They are the bulk material's, and lack a thin layer's confinement, though a monolayer's are those of the lone sheet. A crystal's have r²SCAN's shift from spin–orbit coupling, which nothing else has, and a glass's lie in the tails of its bands. Against 10 measured activation energies of H₂'s reaction with dangling bonds and of the H's loss, with zero-point terms, HSE06 was 0.35 eV off on average (16% of their size). That missed our marks, but beat predicting no change between like cases. The others' mean misses were: HISS 0.36 eV (17%), r²SCAN 0.39 eV (18%). At the Si and Ge of a channel, its barriers counted from H₂ in the gas were on average 0.33 eV too low (21%), and its energies to free an H atom 0.48 eV too high (18%). Some of the measured barriers count from H₂ dissolved in the oxide, which could move that first error by 0.1 eV (6%) either way. Those are all in Si, SiGe, SiC or SiO₂, and no other material's, passivant's or step's energy was checked. r²SCAN's anharmonic X–H stretches were on average 2.6% from 12 measured ones, some of them on free surfaces. That failed our check, as it did no better between like cases than predicting no change. Against 10 measured levels of dangling bonds at Si and SiC under SiO₂, HSE06 was 0.58 eV off on average (28% of the gap). That failed our check, as it did no better between like cases than predicting no change. On Si its +1/0 levels were on average 0.31 eV too low (28%), and its 0/−1 levels 0.13 eV too high (12%). On SiC those of a C adatom over a second-layer C, which may not be the measured centre, were 2.01 eV too high (62%). Against 46 measured levels of main-group defects in bulk crystals, placed in the middle of such stacks' channels, HSE06 gave a value for 43, and was 0.13 eV off on average (7% of the gap). That missed our marks, but beat predicting no change between like cases. Against 24 measured levels of transition metals placed likewise, HSE06 was 0.18 eV off on average (13% of the gap). That passed our check. Against 9 measured levels in insulators, which are less surely assigned, HSE06 gave a value for 7, and was 0.54 eV off on average (8% of the insulator's calculated gap), mostly too low. That missed our marks, but beat predicting no change between like cases. Against 36 measured valence offsets at insulators, HSE06 was 0.73 eV off on average (36% of their size), mostly too low. That missed our marks, but beat predicting no change between like cases. HSE06's isotropic hyperfine couplings were a median of 22% from 9 measured ones. That missed our marks, but beat predicting no change between like cases."], "members": [{"member": "C", "note": "In HSE06 these two charges are never the lowest together. In HSE06's charge +7, +5, +4 and +3 the passivant isn't bonded to C261, as it is in the rest. A level between the two sorts moves the passivant, which may have a barrier. Bare: In HSE06 these atoms have left their sites in the clean stack, by up to 3.2 Å: in charge +6, C261, O79, O113, O121, O132, O209 and O259; in charge +4, C261, Zn51, O121, O209 and O259; in charge +3 and +2, C261, Zn51, O90, O121 and O209; in charge +1 and 0, C261 and O213. The energies and levels of such a charge include that rearrangement. Bare: In HSE06's charge +6, +4, +3 and +2 the stack has rebonded well beyond the defect, and an atom over 5 Å away has moved by over 1 Å. Its energy and levels include that rearrangement. With the passivant: In HSE06 these atoms have left their sites in the clean stack, by up to 3.2 Å: in charge +7, C261, O79, O113, O121, O132, O209 and O259; in charge +5, C261, Zn51, O121, O209 and O259; in charge +4, C261, Zn51, O90, O121 and O209; in charge +3, C261, Zn51, O90, O121, O209 and O250; in charge +2, O121, O209 and O250; in charge +1, C261 and O209. The energies and levels of such a charge include that rearrangement. With the passivant: In charge +4, +3 and +1 the atoms ended in different forms in HSE06 and r²SCAN, so part of their difference is one of structure. With the passivant: In HSE06's charge +7, +5, +4, +3 and +2 the stack has rebonded well beyond the defect, and an atom over 5 Å away has moved by over 1 Å. Its energy and levels include that rearrangement. With the passivant: In HSE06 the far atoms' potential fits the model of charge +7 poorly, so its correction is less sure."}, {"member": "N", "note": "In HSE06 these two charges are never the lowest together. In HSE06's charge +6, +5, +4, +3 and +1 the passivant isn't bonded to N261, as it is in the rest. A level between the two sorts moves the passivant, which may have a barrier. Bare: In HSE06 these atoms have left their sites in the clean stack, by up to 3.1 Å: in charge +5, N261, O113, O121, O209 and O250; in charge +4 and +3, N261, O113, O121 and O209; in charge +2, O209; in charge +1, N261. The energies and levels of such a charge include that rearrangement. Bare: In HSE06's charge +5, +4 and +3 the stack has rebonded well beyond the defect, and an atom over 5 Å away has moved by over 1 Å. Its energy and levels include that rearrangement. With the passivant: In r²SCAN charge +5 lies 0.35 eV lower, by its relaxation alone, once the defect has moved to a site nearby, which isn't counted here. With the passivant: In HSE06 these atoms have left their sites in the clean stack, by up to 2.2 Å: in charge +6, N261, O113, O121, O209 and O250; in charge +5 and +4, N261, O113, O121 and O209; in charge +3, N261, O121, O209 and O250; in charge +2, O121, O209 and O250. The energies and levels of such a charge include that rearrangement. With the passivant: In charge +1 the atoms ended in different forms in HSE06 and r²SCAN, so part of their difference is one of structure. With the passivant: In HSE06's charge +2 the stack has rebonded well beyond the defect, and an atom over 5 Å away has moved by over 1 Å. Its energy and levels include that rearrangement. "}]}, {"quantity": "the level +4/+3 with the passivant, in eV over the valence edge of amorphous In₃GaZn₂O₈", "methods_and_checks": ["Plane-wave PAW DFT, with waves that fade out about a cutoff of 510 eV and end at 561, the one k-point (¼, ¼, ¼) and 0.01 eV of Gaussian smearing. The meta-GGA r²SCAN and the screened hybrid HSE06 each relaxed all the atoms, at a fixed lattice. The learned potential PET-MAD proposed the forms. Each defect is in its lowest held charge, and a group such as OH is whole unless a note says otherwise. A layer's band edges are calculated apart, in the same functional on a k-mesh, and lined up by the potential at its inner atoms. They are the bulk material's, and lack a thin layer's confinement, though a monolayer's are those of the lone sheet. A crystal's have r²SCAN's shift from spin–orbit coupling, which nothing else has, and a glass's lie in the tails of its bands. Against 10 measured activation energies of H₂'s reaction with dangling bonds and of the H's loss, with zero-point terms, HSE06 was 0.35 eV off on average (16% of their size). That missed our marks, but beat predicting no change between like cases. The others' mean misses were: HISS 0.36 eV (17%), r²SCAN 0.39 eV (18%). At the Si and Ge of a channel, its barriers counted from H₂ in the gas were on average 0.33 eV too low (21%), and its energies to free an H atom 0.48 eV too high (18%). Some of the measured barriers count from H₂ dissolved in the oxide, which could move that first error by 0.1 eV (6%) either way. Those are all in Si, SiGe, SiC or SiO₂, and no other material's, passivant's or step's energy was checked. r²SCAN's anharmonic X–H stretches were on average 2.6% from 12 measured ones, some of them on free surfaces. That failed our check, as it did no better between like cases than predicting no change. Against 10 measured levels of dangling bonds at Si and SiC under SiO₂, HSE06 was 0.58 eV off on average (28% of the gap). That failed our check, as it did no better between like cases than predicting no change. On Si its +1/0 levels were on average 0.31 eV too low (28%), and its 0/−1 levels 0.13 eV too high (12%). On SiC those of a C adatom over a second-layer C, which may not be the measured centre, were 2.01 eV too high (62%). Against 46 measured levels of main-group defects in bulk crystals, placed in the middle of such stacks' channels, HSE06 gave a value for 43, and was 0.13 eV off on average (7% of the gap). That missed our marks, but beat predicting no change between like cases. Against 24 measured levels of transition metals placed likewise, HSE06 was 0.18 eV off on average (13% of the gap). That passed our check. Against 9 measured levels in insulators, which are less surely assigned, HSE06 gave a value for 7, and was 0.54 eV off on average (8% of the insulator's calculated gap), mostly too low. That missed our marks, but beat predicting no change between like cases. Against 36 measured valence offsets at insulators, HSE06 was 0.73 eV off on average (36% of their size), mostly too low. That missed our marks, but beat predicting no change between like cases. HSE06's isotropic hyperfine couplings were a median of 22% from 9 measured ones. That missed our marks, but beat predicting no change between like cases."], "members": [{"member": "C", "note": "In HSE06 these two charges are never the lowest together. In HSE06's charge +7, +5, +4 and +3 the passivant isn't bonded to C261, as it is in the rest. A level between the two sorts moves the passivant, which may have a barrier. Bare: In HSE06 these atoms have left their sites in the clean stack, by up to 3.2 Å: in charge +6, C261, O79, O113, O121, O132, O209 and O259; in charge +4, C261, Zn51, O121, O209 and O259; in charge +3 and +2, C261, Zn51, O90, O121 and O209; in charge +1 and 0, C261 and O213. The energies and levels of such a charge include that rearrangement. Bare: In HSE06's charge +6, +4, +3 and +2 the stack has rebonded well beyond the defect, and an atom over 5 Å away has moved by over 1 Å. Its energy and levels include that rearrangement. With the passivant: In HSE06 these atoms have left their sites in the clean stack, by up to 3.2 Å: in charge +7, C261, O79, O113, O121, O132, O209 and O259; in charge +5, C261, Zn51, O121, O209 and O259; in charge +4, C261, Zn51, O90, O121 and O209; in charge +3, C261, Zn51, O90, O121, O209 and O250; in charge +2, O121, O209 and O250; in charge +1, C261 and O209. The energies and levels of such a charge include that rearrangement. With the passivant: In charge +4, +3 and +1 the atoms ended in different forms in HSE06 and r²SCAN, so part of their difference is one of structure. With the passivant: In HSE06's charge +7, +5, +4, +3 and +2 the stack has rebonded well beyond the defect, and an atom over 5 Å away has moved by over 1 Å. Its energy and levels include that rearrangement. With the passivant: In HSE06 the far atoms' potential fits the model of charge +7 poorly, so its correction is less sure.", "HSE06": 1.62, "HISS": 2.1, "TASK": 0.93}, {"member": "N", "note": "In HSE06 these two charges are never the lowest together. In HSE06's charge +6, +5, +4, +3 and +1 the passivant isn't bonded to N261, as it is in the rest. A level between the two sorts moves the passivant, which may have a barrier. Bare: In HSE06 these atoms have left their sites in the clean stack, by up to 3.1 Å: in charge +5, N261, O113, O121, O209 and O250; in charge +4 and +3, N261, O113, O121 and O209; in charge +2, O209; in charge +1, N261. The energies and levels of such a charge include that rearrangement. Bare: In HSE06's charge +5, +4 and +3 the stack has rebonded well beyond the defect, and an atom over 5 Å away has moved by over 1 Å. Its energy and levels include that rearrangement. With the passivant: In r²SCAN charge +5 lies 0.35 eV lower, by its relaxation alone, once the defect has moved to a site nearby, which isn't counted here. With the passivant: In HSE06 these atoms have left their sites in the clean stack, by up to 2.2 Å: in charge +6, N261, O113, O121, O209 and O250; in charge +5 and +4, N261, O113, O121 and O209; in charge +3, N261, O121, O209 and O250; in charge +2, O121, O209 and O250. The energies and levels of such a charge include that rearrangement. With the passivant: In charge +1 the atoms ended in different forms in HSE06 and r²SCAN, so part of their difference is one of structure. With the passivant: In HSE06's charge +2 the stack has rebonded well beyond the defect, and an atom over 5 Å away has moved by over 1 Å. Its energy and levels include that rearrangement. ", "HSE06": 1.61, "HISS": 1.98, "TASK": 0.67, "r²SCAN": 0.63}]}, {"quantity": "the level +3/+2 with the passivant, in eV over the valence edge of amorphous In₃GaZn₂O₈", "methods_and_checks": ["Plane-wave PAW DFT, with waves that fade out about a cutoff of 510 eV and end at 561, the one k-point (¼, ¼, ¼) and 0.01 eV of Gaussian smearing. The meta-GGA r²SCAN and the screened hybrid HSE06 each relaxed all the atoms, at a fixed lattice. The learned potential PET-MAD proposed the forms. Each defect is in its lowest held charge, and a group such as OH is whole unless a note says otherwise. A layer's band edges are calculated apart, in the same functional on a k-mesh, and lined up by the potential at its inner atoms. They are the bulk material's, and lack a thin layer's confinement, though a monolayer's are those of the lone sheet. A crystal's have r²SCAN's shift from spin–orbit coupling, which nothing else has, and a glass's lie in the tails of its bands. Against 10 measured activation energies of H₂'s reaction with dangling bonds and of the H's loss, with zero-point terms, HSE06 was 0.35 eV off on average (16% of their size). That missed our marks, but beat predicting no change between like cases. The others' mean misses were: HISS 0.36 eV (17%), r²SCAN 0.39 eV (18%). At the Si and Ge of a channel, its barriers counted from H₂ in the gas were on average 0.33 eV too low (21%), and its energies to free an H atom 0.48 eV too high (18%). Some of the measured barriers count from H₂ dissolved in the oxide, which could move that first error by 0.1 eV (6%) either way. Those are all in Si, SiGe, SiC or SiO₂, and no other material's, passivant's or step's energy was checked. r²SCAN's anharmonic X–H stretches were on average 2.6% from 12 measured ones, some of them on free surfaces. That failed our check, as it did no better between like cases than predicting no change. Against 10 measured levels of dangling bonds at Si and SiC under SiO₂, HSE06 was 0.58 eV off on average (28% of the gap). That failed our check, as it did no better between like cases than predicting no change. On Si its +1/0 levels were on average 0.31 eV too low (28%), and its 0/−1 levels 0.13 eV too high (12%). On SiC those of a C adatom over a second-layer C, which may not be the measured centre, were 2.01 eV too high (62%). Against 46 measured levels of main-group defects in bulk crystals, placed in the middle of such stacks' channels, HSE06 gave a value for 43, and was 0.13 eV off on average (7% of the gap). That missed our marks, but beat predicting no change between like cases. Against 24 measured levels of transition metals placed likewise, HSE06 was 0.18 eV off on average (13% of the gap). That passed our check. Against 9 measured levels in insulators, which are less surely assigned, HSE06 gave a value for 7, and was 0.54 eV off on average (8% of the insulator's calculated gap), mostly too low. That missed our marks, but beat predicting no change between like cases. Against 36 measured valence offsets at insulators, HSE06 was 0.73 eV off on average (36% of their size), mostly too low. That missed our marks, but beat predicting no change between like cases. HSE06's isotropic hyperfine couplings were a median of 22% from 9 measured ones. That missed our marks, but beat predicting no change between like cases."], "members": [{"member": "C", "note": "In HSE06 these two charges are never the lowest together. In HSE06's charge +7, +5, +4 and +3 the passivant isn't bonded to C261, as it is in the rest. A level between the two sorts moves the passivant, which may have a barrier. Bare: In HSE06 these atoms have left their sites in the clean stack, by up to 3.2 Å: in charge +6, C261, O79, O113, O121, O132, O209 and O259; in charge +4, C261, Zn51, O121, O209 and O259; in charge +3 and +2, C261, Zn51, O90, O121 and O209; in charge +1 and 0, C261 and O213. The energies and levels of such a charge include that rearrangement. Bare: In HSE06's charge +6, +4, +3 and +2 the stack has rebonded well beyond the defect, and an atom over 5 Å away has moved by over 1 Å. Its energy and levels include that rearrangement. With the passivant: In HSE06 these atoms have left their sites in the clean stack, by up to 3.2 Å: in charge +7, C261, O79, O113, O121, O132, O209 and O259; in charge +5, C261, Zn51, O121, O209 and O259; in charge +4, C261, Zn51, O90, O121 and O209; in charge +3, C261, Zn51, O90, O121, O209 and O250; in charge +2, O121, O209 and O250; in charge +1, C261 and O209. The energies and levels of such a charge include that rearrangement. With the passivant: In charge +4, +3 and +1 the atoms ended in different forms in HSE06 and r²SCAN, so part of their difference is one of structure. With the passivant: In HSE06's charge +7, +5, +4, +3 and +2 the stack has rebonded well beyond the defect, and an atom over 5 Å away has moved by over 1 Å. Its energy and levels include that rearrangement. With the passivant: In HSE06 the far atoms' potential fits the model of charge +7 poorly, so its correction is less sure.", "HSE06": 3.59, "HISS": 3.94, "TASK": 2.48}, {"member": "N", "note": "In HSE06 these two charges are never the lowest together. In HSE06's charge +6, +5, +4, +3 and +1 the passivant isn't bonded to N261, as it is in the rest. A level between the two sorts moves the passivant, which may have a barrier. Bare: In HSE06 these atoms have left their sites in the clean stack, by up to 3.1 Å: in charge +5, N261, O113, O121, O209 and O250; in charge +4 and +3, N261, O113, O121 and O209; in charge +2, O209; in charge +1, N261. The energies and levels of such a charge include that rearrangement. Bare: In HSE06's charge +5, +4 and +3 the stack has rebonded well beyond the defect, and an atom over 5 Å away has moved by over 1 Å. Its energy and levels include that rearrangement. With the passivant: In r²SCAN charge +5 lies 0.35 eV lower, by its relaxation alone, once the defect has moved to a site nearby, which isn't counted here. With the passivant: In HSE06 these atoms have left their sites in the clean stack, by up to 2.2 Å: in charge +6, N261, O113, O121, O209 and O250; in charge +5 and +4, N261, O113, O121 and O209; in charge +3, N261, O121, O209 and O250; in charge +2, O121, O209 and O250. The energies and levels of such a charge include that rearrangement. With the passivant: In charge +1 the atoms ended in different forms in HSE06 and r²SCAN, so part of their difference is one of structure. With the passivant: In HSE06's charge +2 the stack has rebonded well beyond the defect, and an atom over 5 Å away has moved by over 1 Å. Its energy and levels include that rearrangement. ", "HSE06": 1.51, "HISS": 2.0, "TASK": 0.56, "r²SCAN": 0.65}]}, {"quantity": "the level +2/+1 with the passivant, in eV over the valence edge of amorphous In₃GaZn₂O₈", "methods_and_checks": ["Plane-wave PAW DFT, with waves that fade out about a cutoff of 510 eV and end at 561, the one k-point (¼, ¼, ¼) and 0.01 eV of Gaussian smearing. The meta-GGA r²SCAN and the screened hybrid HSE06 each relaxed all the atoms, at a fixed lattice. The learned potential PET-MAD proposed the forms. Each defect is in its lowest held charge, and a group such as OH is whole unless a note says otherwise. A layer's band edges are calculated apart, in the same functional on a k-mesh, and lined up by the potential at its inner atoms. They are the bulk material's, and lack a thin layer's confinement, though a monolayer's are those of the lone sheet. A crystal's have r²SCAN's shift from spin–orbit coupling, which nothing else has, and a glass's lie in the tails of its bands. Against 10 measured activation energies of H₂'s reaction with dangling bonds and of the H's loss, with zero-point terms, HSE06 was 0.35 eV off on average (16% of their size). That missed our marks, but beat predicting no change between like cases. The others' mean misses were: HISS 0.36 eV (17%), r²SCAN 0.39 eV (18%). At the Si and Ge of a channel, its barriers counted from H₂ in the gas were on average 0.33 eV too low (21%), and its energies to free an H atom 0.48 eV too high (18%). Some of the measured barriers count from H₂ dissolved in the oxide, which could move that first error by 0.1 eV (6%) either way. Those are all in Si, SiGe, SiC or SiO₂, and no other material's, passivant's or step's energy was checked. r²SCAN's anharmonic X–H stretches were on average 2.6% from 12 measured ones, some of them on free surfaces. That failed our check, as it did no better between like cases than predicting no change. Against 10 measured levels of dangling bonds at Si and SiC under SiO₂, HSE06 was 0.58 eV off on average (28% of the gap). That failed our check, as it did no better between like cases than predicting no change. On Si its +1/0 levels were on average 0.31 eV too low (28%), and its 0/−1 levels 0.13 eV too high (12%). On SiC those of a C adatom over a second-layer C, which may not be the measured centre, were 2.01 eV too high (62%). Against 46 measured levels of main-group defects in bulk crystals, placed in the middle of such stacks' channels, HSE06 gave a value for 43, and was 0.13 eV off on average (7% of the gap). That missed our marks, but beat predicting no change between like cases. Against 24 measured levels of transition metals placed likewise, HSE06 was 0.18 eV off on average (13% of the gap). That passed our check. Against 9 measured levels in insulators, which are less surely assigned, HSE06 gave a value for 7, and was 0.54 eV off on average (8% of the insulator's calculated gap), mostly too low. That missed our marks, but beat predicting no change between like cases. Against 36 measured valence offsets at insulators, HSE06 was 0.73 eV off on average (36% of their size), mostly too low. That missed our marks, but beat predicting no change between like cases. HSE06's isotropic hyperfine couplings were a median of 22% from 9 measured ones. That missed our marks, but beat predicting no change between like cases."], "members": [{"member": "C", "note": "In HSE06 these two charges are never the lowest together. In HSE06's charge +7, +5, +4 and +3 the passivant isn't bonded to C261, as it is in the rest. A level between the two sorts moves the passivant, which may have a barrier. Bare: In HSE06 these atoms have left their sites in the clean stack, by up to 3.2 Å: in charge +6, C261, O79, O113, O121, O132, O209 and O259; in charge +4, C261, Zn51, O121, O209 and O259; in charge +3 and +2, C261, Zn51, O90, O121 and O209; in charge +1 and 0, C261 and O213. The energies and levels of such a charge include that rearrangement. Bare: In HSE06's charge +6, +4, +3 and +2 the stack has rebonded well beyond the defect, and an atom over 5 Å away has moved by over 1 Å. Its energy and levels include that rearrangement. With the passivant: In HSE06 these atoms have left their sites in the clean stack, by up to 3.2 Å: in charge +7, C261, O79, O113, O121, O132, O209 and O259; in charge +5, C261, Zn51, O121, O209 and O259; in charge +4, C261, Zn51, O90, O121 and O209; in charge +3, C261, Zn51, O90, O121, O209 and O250; in charge +2, O121, O209 and O250; in charge +1, C261 and O209. The energies and levels of such a charge include that rearrangement. With the passivant: In charge +4, +3 and +1 the atoms ended in different forms in HSE06 and r²SCAN, so part of their difference is one of structure. With the passivant: In HSE06's charge +7, +5, +4, +3 and +2 the stack has rebonded well beyond the defect, and an atom over 5 Å away has moved by over 1 Å. Its energy and levels include that rearrangement. With the passivant: In HSE06 the far atoms' potential fits the model of charge +7 poorly, so its correction is less sure.", "HSE06": 2.14, "HISS": 2.91, "TASK": 1.79, "r²SCAN": 1.33}, {"member": "N", "note": "In HSE06 these two charges are never the lowest together. In HSE06's charge +6, +5, +4, +3 and +1 the passivant isn't bonded to N261, as it is in the rest. A level between the two sorts moves the passivant, which may have a barrier. Bare: In HSE06 these atoms have left their sites in the clean stack, by up to 3.1 Å: in charge +5, N261, O113, O121, O209 and O250; in charge +4 and +3, N261, O113, O121 and O209; in charge +2, O209; in charge +1, N261. The energies and levels of such a charge include that rearrangement. Bare: In HSE06's charge +5, +4 and +3 the stack has rebonded well beyond the defect, and an atom over 5 Å away has moved by over 1 Å. Its energy and levels include that rearrangement. With the passivant: In r²SCAN charge +5 lies 0.35 eV lower, by its relaxation alone, once the defect has moved to a site nearby, which isn't counted here. With the passivant: In HSE06 these atoms have left their sites in the clean stack, by up to 2.2 Å: in charge +6, N261, O113, O121, O209 and O250; in charge +5 and +4, N261, O113, O121 and O209; in charge +3, N261, O121, O209 and O250; in charge +2, O121, O209 and O250. The energies and levels of such a charge include that rearrangement. With the passivant: In charge +1 the atoms ended in different forms in HSE06 and r²SCAN, so part of their difference is one of structure. With the passivant: In HSE06's charge +2 the stack has rebonded well beyond the defect, and an atom over 5 Å away has moved by over 1 Å. Its energy and levels include that rearrangement. "}]}, {"quantity": "the level +1/0 with the passivant, in eV over the valence edge of amorphous In₃GaZn₂O₈", "methods_and_checks": ["Plane-wave PAW DFT, with waves that fade out about a cutoff of 510 eV and end at 561, the one k-point (¼, ¼, ¼) and 0.01 eV of Gaussian smearing. The meta-GGA r²SCAN and the screened hybrid HSE06 each relaxed all the atoms, at a fixed lattice. The learned potential PET-MAD proposed the forms. Each defect is in its lowest held charge, and a group such as OH is whole unless a note says otherwise. A layer's band edges are calculated apart, in the same functional on a k-mesh, and lined up by the potential at its inner atoms. They are the bulk material's, and lack a thin layer's confinement, though a monolayer's are those of the lone sheet. A crystal's have r²SCAN's shift from spin–orbit coupling, which nothing else has, and a glass's lie in the tails of its bands. Against 10 measured activation energies of H₂'s reaction with dangling bonds and of the H's loss, with zero-point terms, HSE06 was 0.35 eV off on average (16% of their size). That missed our marks, but beat predicting no change between like cases. The others' mean misses were: HISS 0.36 eV (17%), r²SCAN 0.39 eV (18%). At the Si and Ge of a channel, its barriers counted from H₂ in the gas were on average 0.33 eV too low (21%), and its energies to free an H atom 0.48 eV too high (18%). Some of the measured barriers count from H₂ dissolved in the oxide, which could move that first error by 0.1 eV (6%) either way. Those are all in Si, SiGe, SiC or SiO₂, and no other material's, passivant's or step's energy was checked. r²SCAN's anharmonic X–H stretches were on average 2.6% from 12 measured ones, some of them on free surfaces. That failed our check, as it did no better between like cases than predicting no change. Against 10 measured levels of dangling bonds at Si and SiC under SiO₂, HSE06 was 0.58 eV off on average (28% of the gap). That failed our check, as it did no better between like cases than predicting no change. On Si its +1/0 levels were on average 0.31 eV too low (28%), and its 0/−1 levels 0.13 eV too high (12%). On SiC those of a C adatom over a second-layer C, which may not be the measured centre, were 2.01 eV too high (62%). Against 46 measured levels of main-group defects in bulk crystals, placed in the middle of such stacks' channels, HSE06 gave a value for 43, and was 0.13 eV off on average (7% of the gap). That missed our marks, but beat predicting no change between like cases. Against 24 measured levels of transition metals placed likewise, HSE06 was 0.18 eV off on average (13% of the gap). That passed our check. Against 9 measured levels in insulators, which are less surely assigned, HSE06 gave a value for 7, and was 0.54 eV off on average (8% of the insulator's calculated gap), mostly too low. That missed our marks, but beat predicting no change between like cases. Against 36 measured valence offsets at insulators, HSE06 was 0.73 eV off on average (36% of their size), mostly too low. That missed our marks, but beat predicting no change between like cases. HSE06's isotropic hyperfine couplings were a median of 22% from 9 measured ones. That missed our marks, but beat predicting no change between like cases."], "members": [{"member": "C", "note": "In HSE06 these two charges are never the lowest together. In HSE06's charge +7, +5, +4 and +3 the passivant isn't bonded to C261, as it is in the rest. A level between the two sorts moves the passivant, which may have a barrier. Bare: In HSE06 these atoms have left their sites in the clean stack, by up to 3.2 Å: in charge +6, C261, O79, O113, O121, O132, O209 and O259; in charge +4, C261, Zn51, O121, O209 and O259; in charge +3 and +2, C261, Zn51, O90, O121 and O209; in charge +1 and 0, C261 and O213. The energies and levels of such a charge include that rearrangement. Bare: In HSE06's charge +6, +4, +3 and +2 the stack has rebonded well beyond the defect, and an atom over 5 Å away has moved by over 1 Å. Its energy and levels include that rearrangement. With the passivant: In HSE06 these atoms have left their sites in the clean stack, by up to 3.2 Å: in charge +7, C261, O79, O113, O121, O132, O209 and O259; in charge +5, C261, Zn51, O121, O209 and O259; in charge +4, C261, Zn51, O90, O121 and O209; in charge +3, C261, Zn51, O90, O121, O209 and O250; in charge +2, O121, O209 and O250; in charge +1, C261 and O209. The energies and levels of such a charge include that rearrangement. With the passivant: In charge +4, +3 and +1 the atoms ended in different forms in HSE06 and r²SCAN, so part of their difference is one of structure. With the passivant: In HSE06's charge +7, +5, +4, +3 and +2 the stack has rebonded well beyond the defect, and an atom over 5 Å away has moved by over 1 Å. Its energy and levels include that rearrangement. With the passivant: In HSE06 the far atoms' potential fits the model of charge +7 poorly, so its correction is less sure.", "HSE06": 3.06, "HISS": 3.53, "TASK": 0.99, "r²SCAN": 1.78}, {"member": "N", "note": "In HSE06 these two charges are never the lowest together. In HSE06's charge +6, +5, +4, +3 and +1 the passivant isn't bonded to N261, as it is in the rest. A level between the two sorts moves the passivant, which may have a barrier. Bare: In HSE06 these atoms have left their sites in the clean stack, by up to 3.1 Å: in charge +5, N261, O113, O121, O209 and O250; in charge +4 and +3, N261, O113, O121 and O209; in charge +2, O209; in charge +1, N261. The energies and levels of such a charge include that rearrangement. Bare: In HSE06's charge +5, +4 and +3 the stack has rebonded well beyond the defect, and an atom over 5 Å away has moved by over 1 Å. Its energy and levels include that rearrangement. With the passivant: In r²SCAN charge +5 lies 0.35 eV lower, by its relaxation alone, once the defect has moved to a site nearby, which isn't counted here. With the passivant: In HSE06 these atoms have left their sites in the clean stack, by up to 2.2 Å: in charge +6, N261, O113, O121, O209 and O250; in charge +5 and +4, N261, O113, O121 and O209; in charge +3, N261, O121, O209 and O250; in charge +2, O121, O209 and O250. The energies and levels of such a charge include that rearrangement. With the passivant: In charge +1 the atoms ended in different forms in HSE06 and r²SCAN, so part of their difference is one of structure. With the passivant: In HSE06's charge +2 the stack has rebonded well beyond the defect, and an atom over 5 Å away has moved by over 1 Å. Its energy and levels include that rearrangement. ", "HSE06": 0.71, "HISS": 1.34, "r²SCAN": -0.21}]}]}